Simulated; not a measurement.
{"material": "amorphous SiO₂/largely crystalline HfO₂ with an oxide layer of 75% Nb and 25% Ac", "family": "dipole layers between amorphous silica and largely crystalline hafnia", "design": {"dopant": "Ac", "codopant": "Nb", "share": 75}, "added_cations_1e14_per_cm2": {"Ac": 1.81, "Nb": 5.44}, "method": "Learned potentials made this structure. NEP89 quenched the two films, and PET-MAD relaxed them, and then, with every mass set to 25 u, melted the middle of the stack at 5000 K, held it at 3200 K for 4.5 ps, cooled it to 1400 K in 9 ps and then to 100 K, and relaxed it. r²SCAN at 500 eV (PAW, Γ point, dipole correction) then relaxed it for up to 12 steps, towards 0.12 eV/Å. Atoms tagged 0 stayed where the potentials put them, and those tagged 2 moved as one body. The undoped stacks' and crystalline oxides' values were calculated beforehand in the DFT code, with the same PAW files. A threshold shift is the vacuum step of a blank, which is the same stack with a layer of HfO₂, less this stack's.", "check_against_measurements": "This method missed its check: for six elements, differences between mean shifts were 0.32 V off, where 0.25 was allowed and predicting no change gives 0.44. That supports a large change's direction, and not its size. The other quantities are unchecked. No measured shift was compared for Ac. No measured shift was compared for Nb.", "limits": "There is no silicon channel, gate metal or fixed charge, and the layer was put at the interface by hand. The potentials have no explicit long-range electrostatics. PET-MAD's energies favour large dipoles more than r²SCAN's do, so it probably exaggerates differences between layers. The slab's free faces can set its gap. The melt's height is fixed by an assumed volume for each oxide, which the added thickness mostly repeats.", "note": "This is one small glass. Its step scatters from glass to glass by 0.6 to 1.2 V, depending on the layer, so only the mean of many is a prediction. A state's shares are as the DFT code divides it among the atoms, and another division would give other shares.", "zero_of_the_shifts": "The blank only adds HfO₂ to HfO₂, which should shift nothing, yet its vacuum step lies 0.26 ± 0.05 V from that of the stack with no layer, for an unknown cause. So the zero of these shifts is unsure by about that much, and those from the blank were mostly more negative than the measured ones. This layer's mean shift is negative from the blank and positive from the stack with no layer, so the calculation doesn't show which way it moves a threshold.", "threshold_shift_of_all_cells_V": {"mean": -0.181, "standard_error": 0.074, "cells": 128, "mean_from_the_stack_with_no_layer": 0.084}, "r2SCAN": {"vacuum_step_hafnia_less_silica_eV": -2.057, "slab_gap_eV": 3.209, "highest_filled_state_shares": {"O": 0.95, "Si": 0.02, "Hf": 0.0, "Nb": 0.01, "Ac": 0.02}, "lowest_empty_state_shares": {"O": 0.32, "Si": 0.01, "Hf": 0.02, "Nb": 0.65, "Ac": 0.0}, "threshold_shift_V": 0.955, "largest_force_left_eV_per_angstrom": 1.007, "dopants": {"Ac": {"effective_coordination_number": 5.39, "oxygen_bond_angstrom": 2.527, "share_of_its_oxygens_on_Si": 0.25, "share_of_its_oxygens_on_Hf": 0.25}, "Nb": {"effective_coordination_number": 4.58, "oxygen_bond_angstrom": 1.924, "share_of_its_oxygens_on_Si": 0.17, "share_of_its_oxygens_on_Hf": 0.39}}, "Si_O_Si_bridges": 45, "oxygens_on_one_Si": 6, "O_O_bonds": 0}, "structure_from_the_learned_potentials": {"cell_angstrom": [10.5, 10.5, 30.0], "elements": "O Si O Si O O Si Si O Si O Si O O O O Si O O O O Si Si O O O Si O O O O O Si O O O O Si O O O O Si O O Si Si Si O O O Si O O Si O O O O O O Si Si O O O O O Si Si Si Si O O O O O Hf O Hf O Hf O O O O Hf O O O Hf O O O Hf Hf O O O O O Hf O O O Hf O O O O O Hf Hf Hf Hf Hf Hf O O Hf O O O O Hf Hf O Hf O O Hf O Hf O O O O Hf Hf Hf O O O O O Nb O O O Nb O O O O O O Nb O Ac O O O Ac O O O Nb Nb O Nb", "tags": "11000111100000111010100001100110101010001001010000001100100111111111110012121112111122121221121111122122122212211212212221221212222211112212121111111111111111111111111111", "positions_angstrom": [[8.458, 2.766, 11.621], [7.184, 3.597, 10.954], [5.775, 4.204, 5.625], [0.482, 7.724, 6.268], [7.397, 4.171, 7.635], [2.914, 3.841, 10.072], [5.603, 10.397, 10.97], [3.346, 9.302, 13.972], [7.198, 5.144, 10.386], [7.151, 4.893, 6.188], [1.87, 5.605, 8.504], [2.647, 4.184, 8.514], [4.549, 8.046, 6.526], [10.038, 4.964, 7.5], [6.867, 2.664, 9.683], [7.59, 4.284, 14.884], [6.475, 6.534, 9.897], [0.224, 9.252, 5.724], [7.676, 7.622, 9.712], [6.677, 8.81, 7.639], [5.024, 1.393, 11.159], [1.114, 0.074, 6.177], [10.056, 5.0, 5.869], [2.691, 8.866, 8.43], [0.391, 0.531, 7.545], [3.428, 3.067, 12.478], [2.903, 4.336, 11.621], [0.072, 7.45, 7.844], [1.223, 1.496, 5.396], [10.304, 6.003, 10.067], [0.407, 1.357, 12.106], [8.544, 4.627, 5.364], [2.886, 9.047, 10.005], [0.797, 4.043, 5.388], [2.354, 8.79, 15.149], [3.434, 2.932, 5.68], [6.837, 10.187, 9.934], [5.918, 7.465, 7.157], [4.088, 4.281, 7.779], [10.306, 6.548, 5.386], [5.978, 6.69, 15.827], [8.363, 1.619, 7.73], [0.286, 5.98, 8.524], [0.063, 3.502, 10.539], [2.669, 10.062, 6.23], [4.926, 2.446, 12.385], [9.507, 0.617, 8.352], [7.537, 9.067, 8.985], [5.611, 6.534, 8.45], [2.092, 7.518, 6.216], [8.942, 9.605, 8.457], [4.738, 3.371, 6.582], [6.005, 3.613, 12.044], [9.731, 1.127, 9.857], [7.131, 2.637, 8.12], [1.788, 3.089, 7.642], [9.425, 5.154, 12.434], [5.706, 2.26, 7.353], [6.842, 6.506, 6.22], [10.453, 5.582, 18.797], [4.364, 9.602, 10.322], [9.885, 2.134, 11.08], [4.048, 7.103, 11.74], [5.525, 7.168, 11.058], [1.467, 4.972, 12.039], [2.872, 7.588, 10.722], [3.85, 7.951, 13.113], [1.728, 10.029, 10.573], [1.219, 10.39, 12.082], [0.05, 4.949, 11.265], [1.808, 2.898, 6.004], [3.081, 8.616, 6.864], [5.443, 7.94, 20.528], [1.977, 8.98, 24.632], [8.961, 2.676, 20.65], [5.477, 8.978, 24.628], [7.359, 8.024, 18.762], [0.233, 6.748, 20.573], [6.746, 1.552, 15.991], [3.728, 2.581, 24.194], [1.964, 2.661, 20.658], [3.776, 1.552, 20.514], [0.271, 0.097, 19.033], [3.773, 2.899, 18.962], [3.73, 4.051, 22.803], [7.23, 4.049, 22.812], [5.457, 4.127, 19.215], [1.986, 6.538, 24.576], [8.998, 7.952, 20.662], [0.227, 4.053, 22.815], [7.227, 2.576, 24.198], [4.699, 9.774, 14.724], [7.238, 0.046, 19.011], [8.977, 6.536, 24.583], [3.69, 6.77, 20.459], [0.228, 1.551, 20.482], [1.115, 6.731, 16.387], [5.496, 0.19, 20.927], [1.916, 5.404, 20.802], [1.981, 3.729, 24.624], [7.232, 1.324, 22.612], [8.983, 9.409, 19.236], [3.736, 6.579, 22.618], [0.22, 1.327, 22.617], [9.241, 7.096, 14.504], [5.48, 5.168, 23.1], [0.225, 9.299, 22.818], [7.23, 6.577, 22.621], [0.246, 2.961, 18.8], [3.726, 9.299, 22.811], [8.976, 3.728, 24.632], [8.878, 4.095, 19.241], [2.132, 4.037, 19.126], [3.729, 7.83, 24.204], [1.985, 9.399, 19.471], [0.227, 7.832, 24.211], [8.978, 5.169, 23.107], [1.97, 0.197, 21.003], [5.479, 1.285, 24.564], [7.228, 7.829, 24.208], [3.726, 1.324, 22.612], [8.989, 0.179, 20.924], [7.23, 9.296, 22.813], [5.479, 6.535, 24.577], [5.456, 9.408, 19.156], [0.226, 2.581, 24.202], [5.527, 2.706, 20.723], [5.478, 10.412, 23.095], [0.23, 6.58, 22.626], [8.976, 8.98, 24.636], [1.976, 10.416, 23.1], [5.475, 3.727, 24.624], [7.222, 6.785, 20.482], [3.424, 8.076, 18.798], [7.166, 2.837, 18.78], [9.032, 5.409, 20.951], [1.976, 1.289, 24.568], [8.976, 10.416, 23.101], [7.199, 1.503, 20.47], [1.981, 5.169, 23.102], [3.7, 0.077, 19.072], [8.974, 1.286, 24.575], [8.178, 0.592, 13.847], [5.413, 5.448, 20.922], [5.384, 1.778, 13.768], [6.423, 0.219, 14.201], [8.523, 6.289, 16.82], [0.236, 9.323, 12.726], [1.924, 3.865, 17.088], [10.17, 6.994, 17.37], [9.312, 8.773, 17.164], [3.909, 5.527, 11.996], [0.314, 1.482, 15.954], [3.737, 5.449, 18.891], [5.579, 4.075, 17.113], [8.925, 3.563, 17.163], [7.071, 3.247, 16.456], [7.218, 5.337, 19.111], [3.648, 7.256, 16.426], [1.973, 7.964, 20.898], [5.474, 8.753, 17.265], [2.602, 10.411, 13.01], [9.891, 9.755, 14.788], [7.356, 9.168, 15.328], [10.461, 4.346, 15.113], [6.11, 9.966, 12.453], [0.283, 3.126, 16.61], [7.092, 7.846, 16.611], [0.399, 8.067, 18.943], [9.094, 5.329, 14.288]]}, "structure_after_r2SCAN": {"cell_angstrom": [10.5, 10.5, 30.0], "elements": "O Si O Si O O Si Si O Si O Si O O O O Si O O O O Si Si O O O Si O O O O O Si O O O O Si O O O O Si O O Si Si Si O O O Si O O Si O O O O O O Si Si O O O O O Si Si Si Si O O O O O Hf O Hf O Hf O O O O Hf O O O Hf O O O Hf Hf O O O O O Hf O O O Hf O O O O O Hf Hf Hf Hf Hf Hf O O Hf O O O O Hf Hf O Hf O O Hf O Hf O O O O Hf Hf Hf O O O O O Nb O O O Nb O O O O O O Nb O Ac O O O Ac O O O Nb Nb O Nb", "tags": "11000111100000111010100001100110101010001001010000001100100111111111110012121112111122121221121111122122122212211212212221221212222211112212121111111111111111111111111111", "positions_angstrom": [[8.393, 2.717, 11.645], [7.152, 3.588, 10.952], [5.775, 4.204, 5.625], [0.482, 7.724, 6.268], [7.397, 4.171, 7.635], [2.897, 3.813, 10.088], [5.591, 10.365, 10.927], [3.114, 9.161, 13.965], [7.175, 5.132, 10.378], [7.151, 4.893, 6.188], [1.87, 5.605, 8.504], [2.647, 4.184, 8.514], [4.549, 8.046, 6.526], [10.038, 4.964, 7.5], [6.847, 2.661, 9.679], [7.434, 3.725, 14.414], [6.448, 6.52, 9.898], [0.224, 9.252, 5.724], [7.624, 7.639, 9.756], [6.677, 8.81, 7.639], [5.088, 1.362, 11.272], [1.114, 0.074, 6.177], [10.056, 5.0, 5.869], [2.691, 8.866, 8.43], [0.391, 0.531, 7.545], [3.502, 3.02, 12.553], [2.862, 4.233, 11.659], [0.072, 7.45, 7.844], [1.223, 1.496, 5.396], [10.33, 6.01, 10.077], [0.362, 1.358, 12.079], [8.544, 4.627, 5.364], [2.875, 9.096, 9.986], [0.797, 4.043, 5.388], [2.097, 8.398, 14.993], [3.434, 2.932, 5.68], [6.848, 10.207, 9.923], [5.918, 7.465, 7.157], [4.088, 4.281, 7.779], [10.306, 6.548, 5.386], [5.817, 6.064, 15.248], [8.363, 1.619, 7.73], [0.286, 5.98, 8.524], [-0.069, 3.506, 10.472], [2.669, 10.062, 6.23], [5.023, 2.41, 12.498], [9.507, 0.617, 8.352], [7.537, 9.067, 8.985], [5.611, 6.534, 8.45], [2.092, 7.518, 6.216], [8.942, 9.605, 8.457], [4.738, 3.371, 6.582], [5.992, 3.639, 12.066], [9.702, 1.104, 9.859], [7.131, 2.637, 8.12], [1.788, 3.089, 7.642], [9.312, 5.159, 12.378], [5.706, 2.26, 7.353], [6.842, 6.506, 6.22], [9.883, 4.796, 18.3], [4.369, 9.62, 10.228], [9.827, 2.123, 11.069], [3.981, 7.063, 11.74], [5.448, 7.074, 11.056], [1.383, 4.775, 12.084], [2.826, 7.668, 10.771], [3.833, 7.854, 13.157], [1.767, 10.148, 10.486], [1.067, 10.346, 11.94], [-0.016, 4.924, 11.268], [1.808, 2.898, 6.004], [3.081, 8.616, 6.864], [5.063, 7.047, 20.151], [1.57, 8.063, 24.208], [8.588, 1.79, 20.239], [5.07, 8.061, 24.204], [6.941, 7.172, 18.364], [-0.203, 5.86, 20.11], [6.432, 0.755, 15.989], [3.321, 1.663, 23.77], [1.572, 1.765, 20.222], [3.375, 0.664, 20.096], [-0.136, -0.735, 18.624], [3.416, 2.018, 18.542], [3.323, 3.133, 22.379], [6.822, 3.132, 22.388], [5.092, 3.235, 18.822], [1.579, 5.62, 24.153], [8.583, 7.061, 20.292], [-0.18, 3.136, 22.392], [6.82, 1.659, 23.775], [4.376, 9.836, 14.676], [6.822, -0.823, 18.633], [8.57, 5.619, 24.16], [3.306, 5.9, 20.028], [-0.173, 0.687, 20.065], [1.124, 5.995, 16.509], [5.078, -0.724, 20.523], [1.486, 4.517, 20.361], [1.574, 2.812, 24.2], [6.824, 0.406, 22.189], [8.571, 8.538, 18.866], [3.329, 5.661, 22.194], [-0.187, 0.41, 22.194], [9.825, 6.548, 14.716], [5.073, 4.25, 22.676], [-0.182, 8.381, 22.394], [6.823, 5.659, 22.198], [-0.163, 2.16, 18.387], [3.319, 8.381, 22.388], [8.568, 2.81, 24.208], [8.443, 3.228, 18.813], [1.803, 3.179, 18.719], [3.322, 6.912, 23.781], [1.593, 8.524, 19.01], [-0.18, 6.914, 23.788], [8.57, 4.251, 22.684], [1.574, -0.725, 20.575], [5.072, 0.367, 24.14], [6.821, 6.911, 23.784], [3.319, 0.406, 22.188], [8.594, -0.71, 20.529], [6.823, 8.378, 22.39], [5.072, 5.617, 24.154], [5.01, 8.525, 18.755], [-0.181, 1.663, 23.778], [5.1, 1.802, 20.353], [5.071, 9.495, 22.671], [-0.178, 5.662, 22.202], [8.568, 8.062, 24.212], [1.569, 9.498, 22.677], [5.068, 2.809, 24.201], [6.822, 5.911, 20.064], [3.176, 7.257, 18.419], [6.766, 2.002, 18.477], [8.628, 4.501, 20.537], [1.569, 0.371, 24.145], [8.569, 9.499, 22.678], [6.798, 0.63, 20.064], [1.574, 4.252, 22.678], [3.307, -0.764, 18.643], [8.567, 0.368, 24.151], [8.056, 0.298, 13.94], [5.03, 4.537, 20.518], [5.579, 1.755, 13.876], [6.314, -0.203, 14.187], [8.157, 5.487, 16.218], [0.012, 9.226, 12.293], [1.546, 3.11, 16.718], [9.88, 6.271, 16.846], [8.844, 8.018, 16.802], [3.76, 5.507, 12.068], [0.164, 0.738, 15.656], [3.375, 4.576, 18.504], [5.293, 3.371, 16.689], [8.458, 2.745, 16.711], [6.665, 2.554, 15.815], [6.816, 4.504, 18.677], [3.378, 6.502, 15.808], [1.574, 7.069, 20.42], [5.158, 8.05, 16.778], [2.325, 10.223, 13.016], [9.806, 9.15, 14.5], [7.096, 8.539, 14.849], [10.147, 3.673, 14.803], [5.973, 9.77, 12.382], [-0.081, 2.357, 16.288], [6.788, 7.239, 16.184], [-0.073, 7.262, 18.549], [8.901, 4.871, 14.232]]}, "run_times": ["melt and quench of 2 cells with the learned potential PET-MAD, 64 runs (170 atoms): 3,037 to 6,193 s each on 4 vCPUs (AMD EPYC, Intel Xeon).", "r²SCAN relaxation, 128 runs (170 atoms): 350 to 2,711 s each on 16 vCPUs (AMD EPYC, Intel Xeon).", "HSE06 single point, 4 runs (170 atoms): 1,071 to 3,193 s each on 16 vCPUs (AMD EPYC, Intel Xeon)."]}